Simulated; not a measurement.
{"formula": "Ca5Ge5Si2", "space_group": "C2/m", "property": "electric field gradients and quadrupole couplings", "method": {"name": "r²SCAN", "program": "dft", "known_error": "In our tests on 74 crystals, 83 quadrupole couplings of various elements lay typically 10% from the measured ones, and within 25% four times in five, though small ones can be far off."}, "notes": ["The gradients are for atoms at rest. Vzz is the tensor's principal value of largest size. A coupling is the size of eQVzz/h, for the isotope's tabulated quadrupole moment Q (Stone, IAEA, INDC(NDS)-0833, 2021). A site's number counts its element's sites in the structure's order."], "caution": "Some of these results are doubtful; see the notes after them.", "values": {"sites": {"Ca1": {"Vzz_1e21_V_per_m2": 1.88, "asymmetry": 0.36, "Vzz_axis": "at 79° to its shortest bond (to Ge)", "isotope": "43Ca", "quadrupole_coupling_size_MHz": 1.85, "highest_NQR_line_MHz": 0.392}, "Ca2": {"Vzz_1e21_V_per_m2": -0.42, "asymmetry": 0.67, "Vzz_axis": "along b", "isotope": "43Ca", "quadrupole_coupling_size_MHz": 0.411, "highest_NQR_line_MHz": 0.084}, "Ca3": {"Vzz_1e21_V_per_m2": 2.53, "asymmetry": 0.41, "Vzz_axis": "at 87° to its shortest bond (to Ge)", "isotope": "43Ca", "quadrupole_coupling_size_MHz": 2.49, "highest_NQR_line_MHz": 0.525}, "Ge1": {"Vzz_1e21_V_per_m2": -20.7, "asymmetry": 0.54, "isotope": "73Ge", "quadrupole_coupling_size_MHz": 98.1, "highest_NQR_line_MHz": 16.0}, "Ge2": {"Vzz_1e21_V_per_m2": -10.7, "asymmetry": 0.69, "isotope": "73Ge", "quadrupole_coupling_size_MHz": 50.5, "highest_NQR_line_MHz": 8.08}, "Ge3": {"Vzz_1e21_V_per_m2": -11.8, "asymmetry": 0.98, "isotope": "73Ge", "quadrupole_coupling_size_MHz": 55.8, "highest_NQR_line_MHz": 8.53}, "Si": {"Vzz_1e21_V_per_m2": 2.79, "asymmetry": 0.63}}}, "structure": {"cell": {"a": 14.821, "b": 4.278, "c": 11.541, "beta": 130.28}, "sites": [["Ca", "2a", 0, 0, 0], ["Ca", "4i", 0.1099, 0, 0.4272], ["Ca", "4i", 0.2027, 0, 0.8325], ["Ge", "2d", 0, 0.5, 0.5], ["Ge", "4i", 0.2506, 0, 0.3132], ["Ge", "4i", 0.446, 0, 0.1769], ["Si", "4i", 0.3633, 0, 0.747]], "relaxed_in": "r²SCAN", "starting_structure": "a calculated one from the Alexandria database"}, "ground_state": {"method": "r²SCAN", "program": "dft", "energy_above_hull_meV_per_atom": 113, "magnetic_order": "none"}, "notes_on_the_results": {"notes": ["At Ge1, Ge2, Ge3 and Si, a coarser mesh of k-points may change the gradient by up to a quarter, or by 0.04 × 10²¹ V/m² where it is small.", "Where the asymmetry is near 1, Vzz's sign and axis say little."]}, "run_times": {"this_property": ["r²SCAN single point with electric field gradients, 2 runs (12 atoms): 14 s (756 k-points) and 14 s (375 k-points) on 16 vCPUs."]}}